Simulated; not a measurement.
{"formula": "Tl6MgI2Br6", "space_group": "Fm-3m", "property": "relaxed structure and formation energy", "method": {"name": "r²SCAN+rVV10", "program": "our DFT code"}, "notes": ["A learned potential took the relaxation's first steps, and DFT finished it. No distortion of lower symmetry was looked for, except any that an order of spins or orbitals brings, so the crystal may be unstable against one.", "The values with spin–orbit coupling rest on a further run, with no atom moved. All the others leave it out. In our tests on six compounds, our DFT code and VASP differed by 0.01 eV per atom on average in the coupling's effect on the formation energy.", "The hull is built from a list of measured and predicted phases of these elements, in the same method. Most of those were relaxed by a learned potential and then loosely by DFT, which in a few left the potential's cell as it was.", "Without spin–orbit coupling, which lowers free atoms of Tl, Pb, Bi and Po, the cohesive energy is too high.", "Our list of phases has no other structure of this formula, so none was compared.", "Without spin–orbit coupling, the gap in r²SCAN+rVV10 of a halide of Tl or Pb is typically about 10% too narrow.", "With spin–orbit coupling a gap in r²SCAN+rVV10 is usually too narrow, so it needn't be nearer the real one than the gap without."], "structure": {"cell": {"a": 13.315}, "sites": [["Tl", "24d", 0, 0.25, 0.25], ["Mg", "4a", 0, 0, 0], ["I", "8c", 0.25, 0.25, 0.25], ["Br", "24e", 0.2056, 0, 0]], "relaxed_in": "r²SCAN+rVV10", "before_relaxation": {"source": "a calculated one, made by putting other elements into a structure from the Materials Project or the Crystallography Open Database and relaxing it with the learned potential PET-OMat", "space_group": "Fm-3m", "cell": {"a": 13.595}, "sites": [["Tl", "24d", 0, 0.25, 0.25], ["Mg", "4a", 0, 0, 0], ["I", "8c", 0.25, 0.25, 0.25], ["Br", "24e", 0.2039, 0, 0]]}}, "values": {"formation_energy_eV_per_atom": -0.972, "energy_above_hull_meV_per_atom": 78, "cohesive_energy_eV_per_atom": 2.82, "band_gap_eV": 2.74, "gap_is_direct": true, "least_direct_gap_eV": 2.74, "density_g_per_cm3": 5.58, "volume_Å3_per_atom": 39.34, "magnetic_order": "none", "formation_energy_with_spin_orbit_eV_per_atom": -0.904, "band_gap_with_spin_orbit_eV": 2.18, "least_direct_gap_with_spin_orbit_eV": 2.18, "dimensions_of_bonding": 3, "is_polar": false, "nearest_neighbours_Å": {"Mg–Br": 2.74, "Tl–I": 3.33}, "neighbours": {"Tl": "2 I at 3.33 Å and 4 Br at 3.38 Å [TlI₂Br₄ octahedron, angles 70 to 110°]", "Mg": "6 Br at 2.74 Å [MgBr₆ octahedron]", "I": "6 Tl at 3.33 Å", "Br": "1 Mg at 2.74 Å and 4 Tl at 3.38 Å"}, "lowest_mixture_of_other_formulas": [{"formula": "TlBr", "space_group": "Pm-3m", "share_of_atoms": 0.4, "formation_energy_eV_per_atom": -0.954, "structure_is_from": "the Materials Project"}, {"formula": "TlMgBr3", "space_group": "Pnma", "share_of_atoms": 0.333, "formation_energy_eV_per_atom": -1.424, "structure_is_by_analogy": true}, {"formula": "TlI", "space_group": "Cmcm", "share_of_atoms": 0.267, "formation_energy_eV_per_atom": -0.724, "structure_is_from": "the Materials Project"}], "energy_above_that_mixture_meV_per_atom": 78}, "notes_on_the_results": {"notes": ["Through its 2 I and 4 Br, Tl shares edges with 8 Tl and 2 Mg, and corners with 6 Tl (Tl–I/Br–Tl 160 to 180°). Through its 6 Br, Mg shares edges with 12 Tl.", "The formation energy is relative to hcp Tl, hcp Mg, solid I₂ and solid Br₂.", "No moments survive from a start with parallel spins.", "The band gap is direct, at Γ."], "on_the_method": {"known_error": "On compounds with a large volume per atom in our tests, it missed measured formation enthalpies by 0.06 eV per atom and volumes by 1.7% on average. Its competing phases and elements may have used any of our builds. Put on one zero, their energies agreed within 0.13 meV per atom in nine of ten, but about one magnetic run in fifty ended in another state."}}, "run_times": {"relaxation_and_ground_state": ["The learned potential PET-MAD, first guess at the structure, which DFT may not use (15 atoms): 9 s on 4 vCPUs (Intel Xeon).", "Our DFT code, r²SCAN+rVV10 single point, 2 runs (15 atoms, 16 k-points): 10 s and 16 s (spin-polarised) on 4 vCPUs (Intel Xeon).", "Our DFT code, r²SCAN+rVV10 relaxation (15 atoms, 16 k-points, 5 steps): 24 s on 4 vCPUs (Intel Xeon).", "Our DFT code, r²SCAN+rVV10 relaxation (15 atoms, 4×4×4 k-mesh, 2 steps): 12 s on 16 vCPUs (Intel Xeon).", "Our DFT code, r²SCAN+rVV10 single point with band energies (15 atoms, 16 k-points, bands at 22 k-points): 6 s on 16 vCPUs (Intel Xeon).", "Our DFT code, r²SCAN+rVV10 single point with band energies (15 atoms, 16 k-points, bands at 2 k-points): 8 s on 4 vCPUs (Intel Xeon).", "Our DFT code, r²SCAN+rVV10+SOC single point with band energies, 2 runs (15 atoms, 16 k-points): 11 s (bands at 7 k-points) and 11 s (with a search for the band edges over many further k-points) on 16 vCPUs (Intel Xeon).", "Together these used 15 vCPU-minutes."]}}